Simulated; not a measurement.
{"formula": "Rb2Zr3OF12", "space_group": "R-3m", "property": "infrared spectrum", "method": {"name": "r²SCAN, from the harmonic vibrations at Γ and the Born charges", "program": "dft", "known_error": "In our tests of r²SCAN on 200 measured infrared and Raman lines of 41 crystals, half of the frequencies were within 1.6% and nine in ten within 7%, soft ones worst, but no intensity was compared with a measurement."}, "notes": ["By symmetry, the optical modes are 11A1g + 17Eg, seen in Raman spectra alone; 13A2u + 18Eu, seen in infrared spectra alone; and 5A1u + 6A2g, seen in neither.", "Only a few kinds of bond are examined in naming a mode's motion, so it may also stretch others.", "The lines are at their harmonic, transverse frequencies. Stability away from Γ wasn't calculated. Intensities are areas, averaged over directions and for a mole of the formula as it's written. A relative one has the largest as 100, and is null where symmetry forbids the line. Brackets give the direction of the field that is absorbed. Only the main shares of the kinetic energy are given.", "The remaining notes are on the crystal's structure and ground state.", "The gap of a halide in r²SCAN is typically 25 to 35% too narrow, by our tests."], "values": {"infrared_active_lines": 31, "strongest_line_cm-1": 470, "its_intensity_km_per_mol": 1392, "total_intensity_km_per_mol": 6817, "highest_polar_longitudinal_frequency_cm-1": 679, "lines": [{"frequency_cm-1": 45, "symmetry": "A2u (∥ c)", "relative_intensity": 0, "raman_active": false, "kinetic_energy": "Rb 92%"}, {"frequency_cm-1": 53, "symmetry": "Eu (⊥ c)", "relative_intensity": 3, "raman_active": false, "kinetic_energy": "Rb 80%"}, {"frequency_cm-1": 58, "symmetry": "Eg", "relative_intensity": null, "raman_active": true, "kinetic_energy": "Rb 80%"}, {"frequency_cm-1": 71, "symmetry": "Eg", "relative_intensity": null, "raman_active": true, "kinetic_energy": "Zr 47%, F 33%, Rb 17%"}, {"frequency_cm-1": 78, "symmetry": "A2u (∥ c)", "relative_intensity": 0, "raman_active": false, "kinetic_energy": "Rb 91%"}, {"frequency_cm-1": 83, "symmetry": "Eu (⊥ c)", "relative_intensity": 0, "raman_active": false, "kinetic_energy": "Rb 80%"}, {"frequency_cm-1": 88, "symmetry": "A1g", "relative_intensity": null, "raman_active": true, "kinetic_energy": "Rb 97%"}, {"frequency_cm-1": 101, "symmetry": "A2u (∥ c)", "relative_intensity": 8, "raman_active": false, "kinetic_energy": "Rb 82%"}, {"frequency_cm-1": 112, "symmetry": "Eu (⊥ c)", "relative_intensity": 5, "raman_active": false, "kinetic_energy": "Rb 60%, F 33%"}, {"frequency_cm-1": 115, "symmetry": "Eg", "relative_intensity": null, "raman_active": true, "kinetic_energy": "F 98%"}, {"frequency_cm-1": 116, "symmetry": "A1u", "relative_intensity": null, "raman_active": false, "kinetic_energy": "Zr 63%, F 37%"}, {"frequency_cm-1": 121, "symmetry": "Eu (⊥ c)", "relative_intensity": 0, "raman_active": false, "kinetic_energy": "Zr 44%, F 41%"}, {"frequency_cm-1": 124, "symmetry": "A2g", "relative_intensity": null, "raman_active": false, "kinetic_energy": "F 70%, Zr 30%"}, {"frequency_cm-1": 137, "symmetry": "A2g", "relative_intensity": null, "raman_active": false, "kinetic_energy": "F 89%"}, {"frequency_cm-1": 143, "symmetry": "Eu (⊥ c)", "relative_intensity": 1, "raman_active": false, "kinetic_energy": "F 63%, Rb 23%"}, {"frequency_cm-1": 150, "symmetry": "Eg", "relative_intensity": null, "raman_active": true, "kinetic_energy": "F 69%, Zr 29%"}, {"frequency_cm-1": 150, "symmetry": "A2u (∥ c)", "relative_intensity": 0, "raman_active": false, "kinetic_energy": "F 89%"}, {"frequency_cm-1": 164, "symmetry": "Eu (⊥ c)", "relative_intensity": 53, "raman_active": false, "kinetic_energy": "F 70%, Zr 26%"}, {"frequency_cm-1": 169, "symmetry": "Eg", "relative_intensity": null, "raman_active": true, "kinetic_energy": "F 78%, Zr 19%"}, {"frequency_cm-1": 173, "symmetry": "A2g", "relative_intensity": null, "raman_active": false, "kinetic_energy": "Zr 53%, F 47%"}, {"frequency_cm-1": 173, "symmetry": "A1g", "relative_intensity": null, "raman_active": true, "kinetic_energy": "F 50%, Zr 41%"}, {"frequency_cm-1": 179, "symmetry": "A1g", "relative_intensity": null, "raman_active": true, "kinetic_energy": "F 81%"}, {"frequency_cm-1": 180, "symmetry": "A1u", "relative_intensity": null, "raman_active": false, "kinetic_energy": "F 85%, Zr 15%"}, {"frequency_cm-1": 192, "symmetry": "Eu (⊥ c)", "relative_intensity": 23, "raman_active": false, "kinetic_energy": "F 78%"}, {"frequency_cm-1": 194, "symmetry": "Eg", "relative_intensity": null, "raman_active": true, "kinetic_energy": "F 92%"}, {"frequency_cm-1": 206, "symmetry": "Eu (⊥ c)", "relative_intensity": 2, "raman_active": false, "kinetic_energy": "F 88%"}, {"frequency_cm-1": 214, "symmetry": "A2u (∥ c)", "relative_intensity": 2, "raman_active": false, "kinetic_energy": "F 83%"}, {"frequency_cm-1": 219, "symmetry": "Eg", "relative_intensity": null, "raman_active": true, "kinetic_energy": "Zr 55%, F 45%"}, {"frequency_cm-1": 222, "symmetry": "A2u (∥ c)", "relative_intensity": 0, "raman_active": false, "kinetic_energy": "F 52%, O 28%, Zr 19%"}, {"frequency_cm-1": 227, "symmetry": "A1g", "relative_intensity": null, "raman_active": true, "kinetic_energy": "F 63%, O 26%"}, {"frequency_cm-1": 239, "symmetry": "Eu (⊥ c)", "relative_intensity": 37, "raman_active": false, "kinetic_energy": "F 51%, Zr 45%"}, {"frequency_cm-1": 247, "symmetry": "Eg", "relative_intensity": null, "raman_active": true, "kinetic_energy": "F 72%, Zr 28%"}, {"frequency_cm-1": 250, "symmetry": "Eu (⊥ c)", "relative_intensity": 2, "raman_active": false, "kinetic_energy": "F 88%"}, {"frequency_cm-1": 260, "symmetry": "Eg", "relative_intensity": null, "raman_active": true, "kinetic_energy": "F 70%, Zr 29%"}, {"frequency_cm-1": 276, "symmetry": "A1g", "relative_intensity": null, "raman_active": true, "kinetic_energy": "F 87%"}, {"frequency_cm-1": 281, "symmetry": "Eg", "relative_intensity": null, "raman_active": true, "kinetic_energy": "F 87%"}, {"frequency_cm-1": 288, "symmetry": "A1u", "relative_intensity": null, "raman_active": false, "kinetic_energy": "F 99%", "motion": "stretches Zr–F"}, {"frequency_cm-1": 290, "symmetry": "Eu (⊥ c)", "relative_intensity": 0, "raman_active": false, "kinetic_energy": "F 96%"}, {"frequency_cm-1": 295, "symmetry": "A2g", "relative_intensity": null, "raman_active": false, "kinetic_energy": "F 100%", "motion": "stretches Zr–F"}, {"frequency_cm-1": 299, "symmetry": "A2u (∥ c)", "relative_intensity": 3, "raman_active": false, "kinetic_energy": "F 91%"}, {"frequency_cm-1": 313, "symmetry": "A2u (∥ c)", "relative_intensity": 16, "raman_active": false, "kinetic_energy": "F 69%, Zr 28%"}, {"frequency_cm-1": 313, "symmetry": "A1g", "relative_intensity": null, "raman_active": true, "kinetic_energy": "F 78%, Zr 21%"}, {"frequency_cm-1": 315, "symmetry": "Eu (⊥ c)", "relative_intensity": 37, "raman_active": false, "kinetic_energy": "F 97%", "motion": "stretches Zr–F"}, {"frequency_cm-1": 330, "symmetry": "Eg", "relative_intensity": null, "raman_active": true, "kinetic_energy": "F 93%", "motion": "stretches Zr–F"}, {"frequency_cm-1": 332, "symmetry": "A2g", "relative_intensity": null, "raman_active": false, "kinetic_energy": "F 99%", "motion": "stretches Zr–F"}, {"frequency_cm-1": 335, "symmetry": "A2u (∥ c)", "relative_intensity": 0, "raman_active": false, "kinetic_energy": "F 79%, Zr 15%"}, {"frequency_cm-1": 337, "symmetry": "Eu (⊥ c)", "relative_intensity": 53, "raman_active": false, "kinetic_energy": "F 89%", "motion": "stretches Zr–F"}, {"frequency_cm-1": 339, "symmetry": "A1g", "relative_intensity": null, "raman_active": true, "kinetic_energy": "F 68%, Zr 22%"}, {"frequency_cm-1": 349, "symmetry": "A1u", "relative_intensity": null, "raman_active": false, "kinetic_energy": "F 82%, Zr 18%", "motion": "stretches Zr–F"}, {"frequency_cm-1": 365, "symmetry": "Eg", "relative_intensity": null, "raman_active": true, "kinetic_energy": "F 69%, Zr 26%", "motion": "stretches Zr–F"}, {"frequency_cm-1": 377, "symmetry": "Eu (⊥ c)", "relative_intensity": 24, "raman_active": false, "kinetic_energy": "F 97%", "motion": "stretches Zr–F"}, {"frequency_cm-1": 380, "symmetry": "A1g", "relative_intensity": null, "raman_active": true, "kinetic_energy": "Zr 49%, F 39%"}, {"frequency_cm-1": 383, "symmetry": "A1u", "relative_intensity": null, "raman_active": false, "kinetic_energy": "F 97%", "motion": "stretches Zr–F"}, {"frequency_cm-1": 398, "symmetry": "Eg", "relative_intensity": null, "raman_active": true, "kinetic_energy": "F 92%", "motion": "stretches Zr–F"}, {"frequency_cm-1": 399, "symmetry": "A2u (∥ c)", "relative_intensity": 5, "raman_active": false, "kinetic_energy": "F 72%, Zr 28%"}, {"frequency_cm-1": 412, "symmetry": "A2g", "relative_intensity": null, "raman_active": false, "kinetic_energy": "F 94%", "motion": "stretches Zr–F"}, {"frequency_cm-1": 413, "symmetry": "A1g", "relative_intensity": null, "raman_active": true, "kinetic_energy": "F 62%, O 34%"}, {"frequency_cm-1": 419, "symmetry": "A2u (∥ c)", "relative_intensity": 0, "raman_active": false, "kinetic_energy": "O 42%, F 33%, Zr 26%"}, {"frequency_cm-1": 423, "symmetry": "Eu (⊥ c)", "relative_intensity": 38, "raman_active": false, "kinetic_energy": "F 61%, Zr 38%", "motion": "stretches Zr–F"}, {"frequency_cm-1": 434, "symmetry": "Eg", "relative_intensity": null, "raman_active": true, "kinetic_energy": "F 95%", "motion": "stretches Zr–F"}, {"frequency_cm-1": 461, "symmetry": "Eu (⊥ c)", "relative_intensity": 22, "raman_active": false, "kinetic_energy": "F 85%", "motion": "stretches Zr–F"}, {"frequency_cm-1": 470, "symmetry": "A2u (∥ c)", "relative_intensity": 100, "raman_active": false, "kinetic_energy": "F 76%, Zr 23%", "motion": "stretches Zr–F"}, {"frequency_cm-1": 508, "symmetry": "Eg", "relative_intensity": null, "raman_active": true, "kinetic_energy": "F 97%", "motion": "stretches Zr–F"}, {"frequency_cm-1": 512, "symmetry": "Eu (⊥ c)", "relative_intensity": 15, "raman_active": false, "kinetic_energy": "F 84%", "motion": "stretches Zr–F"}, {"frequency_cm-1": 516, "symmetry": "Eg", "relative_intensity": null, "raman_active": true, "kinetic_energy": "F 74%, Zr 17%", "motion": "stretches Zr–F"}, {"frequency_cm-1": 530, "symmetry": "A1g", "relative_intensity": null, "raman_active": true, "kinetic_energy": "F 99%", "motion": "stretches Zr–F"}, {"frequency_cm-1": 531, "symmetry": "A2u (∥ c)", "relative_intensity": 9, "raman_active": false, "kinetic_energy": "F 98%", "motion": "stretches Zr–F"}, {"frequency_cm-1": 589, "symmetry": "A1g", "relative_intensity": null, "raman_active": true, "kinetic_energy": "F 71%, Zr 28%", "motion": "stretches Zr–F"}, {"frequency_cm-1": 655, "symmetry": "Eu (⊥ c)", "relative_intensity": 30, "raman_active": false, "kinetic_energy": "O 74%, F 24%", "motion": "stretches Zr–O"}, {"frequency_cm-1": 661, "symmetry": "Eg", "relative_intensity": null, "raman_active": true, "kinetic_energy": "O 76%, F 21%", "motion": "stretches Zr–O"}]}, "structure": {"cell": {"a": 7.741, "c": 29.829}, "sites": [["Rb", "3a", 0, 0, 0], ["Rb", "3b", 0, 0, 0.5], ["Rb", "6c", 0, 0, 0.1371], ["Zr", "18h", 0.151, 0.849, 0.273], ["O", "6c", 0, 0, 0.2876], ["F", "18f", 0.3513, 0, 0], ["F", "18h", 0.1119, 0.8881, 0.5944], ["F", "18h", 0.1439, 0.8561, 0.2065], ["F", "18h", 0.1636, 0.8364, 0.9257]], "relaxed_in": "r²SCAN", "starting_structure": "a measured one from the Crystallography Open Database"}, "ground_state": {"method": "r²SCAN", "program": "dft", "energy_above_hull_meV_per_atom": 0, "magnetic_order": "none"}, "notes_on_the_results": {"notes": ["The Born charges, as means over directions and each element's atoms, are 1.33 for Rb, 4.72 for Zr, −2.12 for O and −1.22 for F. A line's dipole needn't follow from the mean Born charges, since their principal values run from 0.88 to 1.60 for Rb, from −2.73 to −0.89 for O and from −2.70 to −0.63 for F."]}, "run_times": {"this_property": ["r²SCAN DFPT Γ-point phonons, permittivity and Born charges with their ground state (36 atoms, 25 k-points, further k-points of its own for the field's response): 3.4 min on 16 vCPUs (Intel Xeon)."]}}